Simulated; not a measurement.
{"formula": "Ba4In3", "space_group": "R-3m", "property": "magnetic ground state among collinear orders", "method": {"name": "r²SCAN", "program": "dft", "known_error": "On metals with no moment on V to Ni or in an f shell in our tests, it told rightly whether a magnet has a net moment or is an antiferromagnet in 4 of 7, gave moments to 7 of 18 that have no magnetic order, and made weak magnets' moments several times too large. Its competing phases and elements may have used any of our builds. Put on one zero, their energies agreed within 0.13 meV per atom in nine of ten, but about one magnetic run in fifty ended in another state."}, "notes": ["The moments are spins alone, and a site's is that within a sphere whose radius is about 0.4 of its atom's shortest bond.", "A label such as Ba1 counts that element's sites, in the structure's order."], "caution": "Some of these results are doubtful; see the notes after them.", "structure": {"cell": {"a": 6.025, "c": 29.436}, "sites": [["Ba", "6c", 0, 0, 0.1244], ["Ba", "6c", 0, 0, 0.3761], ["In", "3a", 0, 0, 0], ["In", "6c", 0, 0, 0.2524]], "relaxed_in": "r²SCAN", "starting_structure": "a calculated one from the Alexandria database"}, "values": {"magnetic_order": "ferrimagnetic", "kind_of_order_is_decided_in_this_method": true, "net_moment_μB_per_formula_unit": 0.99, "magnetisation_T": 0.037, "site_moments_μB": {"Ba1": 0.05, "In1": -0.28, "In2": 0.38}, "spin_polarisation_at_fermi_level_percent": -92, "list_of_orders": [{"order": "the ground state's order (spins opposed in all of the In1–In2 pairs at 4.22 Å and none of the In2–In2 pairs at 6.10 Å)", "energy_meV_per_magnetic_atom": -17.7}, {"order": "spins opposed in all of the In1–In2 pairs at 4.22 Å and all of the In2–In2 pairs at 6.10 Å", "energy_meV_per_magnetic_atom": -8.0}, {"order": "no moments", "energy_meV_per_magnetic_atom": 0}]}, "ground_state": {"method": "r²SCAN", "program": "dft", "energy_above_hull_meV_per_atom": 60}, "notes_on_the_results": {"notes": ["By their coarse meshes of k-points, the list's energies can be several meV off.", "The polarisation is averaged over about 0.1 eV, and is negative since it favours the minority spin.", "Spins are opposed in all of the In1–In2 pairs at 4.22 Å and in none of the In2–In2 pairs at 5.90 Å. Only some starts reach its moments, and DFT often gives such a metal moments that the real one lacks, so this one's may not be real.", "This is the lowest state found from 11 collinear starts. The list's distances and energies, per In, are from rougher runs with fewer k-points, on the structure relaxed from parallel spins. With the two compared states relaxed and with the full k-points, this state lies 18.1 meV per In below the state without moments.", "The majority spin has a gap of 0.13 eV, with the Fermi level within 0.05 eV of its lower edge."]}}